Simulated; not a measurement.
{"material": "amorphous Sb₃₂Se₆₈", "family": "selector and phase-change alloys", "design": {"base": "Se", "second": "Sb", "second_percent": 32, "third": null, "third_percent": 0, "fourth": null, "fourth_percent": 0}, "nominal_atomic_percent": {"Sb": 32.0, "Se": 68.0}, "method": "A learned potential (a NEP) made 4 melts of about 100 atoms at 1400 K. The DFT code then cooled them on r²SCAN+rVV10's own forces, from 1200 to 300 K at 14 K/ps under 0.3 GPa, at Γ, with large-core PAW datasets, a cutoff of 300 eV, a smearing of 0.15 eV, steps of 10 fs and a loose convergence of the electrons. It then relaxed the atoms and the volume at 0 K, with its usual datasets. The load was chosen to bring six trial glasses near their measured densities when a learned potential cooled them. So fast a quench leaves more disorder than a real glass has, and the composition may really crystallise or unmix. The DFT code calculated the cells in r²SCAN+rVV10 at Γ, without spin. A cell counts as relaxed if no force is over 0.15 eV/Å. A learned potential proposes how the ions follow a strain or a field, and directions in which it slides are pinned. That can leave one cell's modulus a fifth too high. The moduli are Voigt's averages, an upper bound. Neighbours are counted within 0.4 Å of the sum of their covalent radii but not across four-membered rings, and their means are over the atoms. The mean bond length averages each kind of bond's median. The formation energy is from the elements' crystals, in the same build and at the same cutoff but on their own k-meshes, with no correction. The electrons' responses are plain r²SCAN's. ε∞ and the Born charges are by perturbation theory, on a shifted 2×2×2 mesh. The spectrum is the DFT code's, of independent electrons on a 2×2×2 mesh, with the empty bands raised by HSE06's shift. Tauc's line is fitted where α is 100,000 to 400,000 per cm. The index is at 1550 nm, from that spectrum alone. The index leaves out the defects' absorption, below the Tauc gap or under 0.25 eV in r²SCAN. From that cut up to the foot of the range of Tauc's fit, or to 0.2 eV above the cut if that is higher, ε₂ is capped by a curve of Tauc's form, (1 − cut/E)², which is scaled to meet the spectrum there, so that ε₂ falls to zero with no step. That shape is a choice. The index's standard error holds the cut and the cap still. A nearly gapless cell's index can be a fifth from the others'. In plain r²SCAN the mean gap of the cells is 1.25 eV at Γ, but 1.14 eV on the spectrum's mesh, so a gap at Γ can overstate a cell's band gap.", "check_against_measurements": "None of these values has been checked against measurements.", "density_g_per_cm3": {"mean": 4.928, "standard_error": 0.015, "cells": 4}, "youngs_modulus_gpa": null, "refractive_index": {"mean": 3.025, "standard_error": 0.034, "cells": 4}, "static_dielectric_constant": {"mean": 17.965, "standard_error": 0.908, "cells": 4}, "tauc_gap_ev": {"mean": 1.492, "standard_error": 0.022, "cells": 4}, "mean_coordination": {"mean": 2.365, "standard_error": 0.01, "cells": 4}, "mean_bond_length_angstrom": {"mean": 2.579, "standard_error": 0.003, "cells": 4}, "formation_energy_ev_per_atom": {"mean": -0.13, "standard_error": 0.001, "cells": 4}, "reuss_lower_bound_on_youngs_modulus_gpa": null, "neighbours": {"Sb": {"Se": {"number": 3.07, "median_distance_angstrom": 2.624}}, "Se": {"Sb": {"number": 1.445, "median_distance_angstrom": 2.624}, "Se": {"number": 0.588, "median_distance_angstrom": 2.361}}}, "spectrum": {"note": "Near and below the gap it includes the defect states that so fast a quench leaves. There one cell's transition can dominate, and so coarse a mesh can exaggerate it.", "photon_energy_ev": [0.5, 1.0, 1.5, 2.0, 2.5, 3.0, 3.5, 4.0, 4.5], "epsilon_2": [0.0, 0.0, 0.133, 2.708, 7.136, 10.38, 11.937, 11.921, 11.204]}, "each_cells_hse06_gap_between_levels_at_gamma_ev": [1.734, 1.613, 1.633, 1.642], "hse06_shift_of_the_spectrum_ev": 0.434, "each_cells_refractive_index": [2.925, 3.056, 3.04, 3.079], "notes_on_the_results": {"why_null": "Values of youngs_modulus_gpa and reuss_lower_bound_on_youngs_modulus_gpa that aren't known to be sound are left out.", "remarks": ["HSE06's highest filled and lowest empty levels at Γ may be a defect's.", "HSE06's shift is how much further apart it puts the six levels on each side of the gap, on average, than r²SCAN does.", "Tauc's line is fitted to the cells' mean r²SCAN spectrum of independent electrons, raised by HSE06's shift, where α is 100,000 to 400,000 cm⁻¹.", "The cells that have a spectrum have a mean density of 4.928 g/cm³.", "The index depends on the place and the shape of its cut. With a linear ramp from 0.2 eV below the cut to 0.2 eV above it, in place of the cap, it would be 3.030."]}, "run_times": ["melt and quench on a learned NEP in LAMMPS, and an anneal on PET-MAD-S 1.6, of which only 4 hot melts are used here, 6 runs (100 atoms): 782 to 1,170 s each on 4 vCPUs (AMD EPYC, Intel Xeon).", "r²SCAN+rVV10 dynamics in the DFT code, for one of a quench's four stages, 16 runs (100 atoms): 2,436 to 10,762 s each on 16 vCPUs (AMD EPYC, Intel Xeon).", "r²SCAN+rVV10 relaxation, 4 runs (100 atoms): 344 to 625 s each on 8 vCPUs (Intel Xeon).", "r²SCAN+rVV10 elastic constants in the DFT code, with the ions' moves proposed by the learned potential PET-MAD-S 1.6, 4 runs (100 atoms): 198 to 480 s each on 16 vCPUs (AMD EPYC, Intel Xeon).", "r²SCAN optical spectrum and HSE06 levels in the DFT code, 4 runs (100 atoms): 107 to 458 s each on 16 vCPUs (AMD EPYC, Intel Xeon).", "r²SCAN response to a field in the DFT code, 4 runs (100 atoms): 529 to 1,059 s each on 16 vCPUs (Intel Xeon).", "r²SCAN+rVV10 force constants in the DFT code, along moves proposed by the learned potential PET-MAD-S 1.6, 4 runs (100 atoms): 186 to 278 s each on 16 vCPUs (AMD EPYC, Intel Xeon)."]}